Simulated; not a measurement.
{"formula": "GdFeO3", "space_group": "Pnma", "property": "the elastic constants, and the bulk, shear and Young's moduli", "method": {"name": "small strains, starting from the crystal as relaxed in AM05", "program": "VASP 6.6.1", "run_in": "AM05", "as_run": ["VASP strained the relaxed crystal, in AM05."], "in_general": "The cell is strained slightly along each independent direction, its atoms are relaxed, and the elastic constants are read from the stresses, in the ground state's own method and magnetic order. The moduli are Hill's means for a dense polycrystal at 0 K. They say how a perfect crystal gives at first, and nothing of when it yields or breaks. Our DFT code, VASP or ABINIT gives the forces and stresses, and our own scripts fit the constants to them. Outside our DFT code they also relax the atoms, and they correct VASP's stress for its cutoff.", "caveats": ["The ground state's runs didn't search the filling of the open d or f shell, so a state of lower energy, perhaps with a gap, may have been missed."]}, "notes": ["VASP strained the relaxed crystal, in AM05."], "values": {"bulk_modulus_in_GPa": null, "shear_modulus_in_GPa": null, "Young's_modulus_in_GPa": null}, "structure": {"cell": {"a": 5.556, "b": 7.472, "c": 5.208}, "sites": [["Gd", "4c", 0.0711, 0.25, 0.4817], ["Fe", "4a", 0, 0, 0], ["O", "4c", 0.4799, 0.25, 0.5873], ["O", "8d", 0.197, 0.5464, 0.6989]], "relaxed_in": "AM05", "starting_structure": "a measured one from the Crystallography Open Database"}, "notes_on_the_results": {"notes": ["Stiffness: no result. A strained cell's calculation didn't finish."]}, "run_times": {"this_calculation": ["The learned potential PET-OMat, finite-difference Hessian to precondition DFT's relaxation (40 atoms): 16 s on 4 vCPUs (AMD EPYC).", "VASP, AM05 relaxation in a fixed cell for the elastic constants, unfinished (40 atoms, 315 k-points, spin-polarised): 5.0 h on 32 vCPUs (AMD EPYC).", "Together these used 160 vCPU-hours."]}}